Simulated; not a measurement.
{"conductor": "NiSi (MnP type)", "space_group": "Pnma", "grain_boundary": "asymmetric 104° boundary (2 -3 5)/(-1 0 -1)", "guest": "C", "series": ["One C atom in each repeat of the asymmetric 104° boundary (2 -3 5)/(-1 0 -1) of NiSi (MnP type)"], "method_of_the_energies": "Plane-wave PAW DFT in our DFT code, at 0 K, without vibrations or spin–orbit coupling. The periodic cell has 322 atoms, and two boundaries about 15 Å apart, which an inversion makes alike. r²SCAN relaxed its atoms (to 0.015 eV/Å, on a coarser mesh, and without the program's test for saddles) and its third vector. The energies are single points on a mesh of 16 k-points in the whole zone, in a single layer along the normal, with a Gaussian smearing of 0.15 eV extrapolated to none, and with the search for lower electronic states on. Those in PBEsol and RPBE are on r²SCAN's structures, scaled evenly to each method's own bulk volume. The plane waves fade out smoothly around 540 eV in r²SCAN, 510 eV in PBEsol and 510 eV in RPBE. The segregation energy is the cost of moving the guest to the boundary from the perfect crystal, so a negative one favours the boundary. In the perfect crystal the guest is taken as an added atom, and has the lowest of 3 forms that r²SCAN relaxed, in holes that a learned potential proposed. That cell is fixed, and has 144 sites and 74 k-points. Any of the host's formula units that are gained or lost count at the bulk's energy. The clean boundary has the same cutoffs and k-points.", "method_of_the_resistance": "Landauer transmission at zero bias between two semi-infinite perfect crystals, from plane-wave PAW DFT in our DFT code, in r²SCAN, PBEsol and LAK (the meta-GGA of Lebeda, Aschebrock and Kümmel), all on one structure. The junction's potential comes from a slab of 482 atoms, with about 15 Å or more of each crystal, k-points that span 38 Å or more, a Gaussian smearing of 0.1 eV and no search for lower electronic states. Each crystal's potential comes from a bulk run of its own. The plane waves fade out smoothly around 540 eV in r²SCAN, 510 eV in PBEsol and 570 eV in LAK. The conductance per area, G, is averaged over the electrons' energies at 300 K, with the atoms at rest, and is summed over 38 inequivalent k-points in r²SCAN, on a fixed mesh of 12×6. With G₁ and G₂ the perfect crystals' ballistic conductances, the specific resistance is 1/G − (1/G₁ + 1/G₂)/2, a formula that takes the arriving electrons' directions to be randomised. 1 fΩ m² is 10⁻¹⁵ Ω m². The junction is one boundary of the periodic cell, cut midway to the next on each side, and not relaxed again. The program's second, refined self-consistent run was left out.", "structure_found_by": "The clean boundary is the lowest that r²SCAN relaxed after a search on learned potentials. The learned potential PET-MAD relaxed one C atom in each of 259 of the boundary's holes, which gave 147 unlike sites that lie within 4 Å of its plane and beside a disturbed atom. This series takes that potential's three lowest, and others spread evenly over its ranks. This one was number 104 from the lowest, and r²SCAN relaxed it, with no annealing. The guests repeat with the cell.", "tests": "For three lone O and C atoms at such boundaries in Ru and Cu, finer meshes at the boundary changed the segregation energy by at most 0.025 eV (2.5%). A finer sum over k-points, with 15 Å of each crystal in place of 11, changed the added resistance by at most 3% of itself. Thicker grains weren't tested with a guest. Without one, grains about 1.7 times as thick changed the resistance by 7% in MoSi2, by 4% in Cu and by under 2% in seven other conductors. On 15 ordered grain boundaries in 11 conductors, 25 Å of each crystal in the slab changed the resistance by at most 0.5%. As a second code, SIESTA with TBtrans repeated 21 of our smaller general boundaries and faults in PBEsol, on the same structures and by the same formula. Of those, 9 had guests, and all were drawn at random. Our DFT code's whole resistance differed from SIESTA's by a median 0.9%, and by at most 19%.", "lab_check": "We found no usable measurement of what a known amount of an impurity adds to a boundary's resistance. On elemental metals' clean boundaries this method missed its lab check, as in earlier studies, since real polycrystals resisted up to several times as much. These energies haven't been compared with measurements.", "geometry": {"chosen": "At random, from the boundaries with unlike planes on the two sides that fit a small periodic cell, are turned by over 15° and lie over 10° from a symmetric one. It stands for a general boundary, but isn't a draw from a real film's.", "lower grain": {"plane": "(2 -3 5)", "along_x": "[1 -1 -1]"}, "upper grain": {"plane": "(-1 0 -1)", "along_x": "[1 -1 -1]"}, "disorientation_deg": 104, "that_smallest_equivalent_rotation's_axis_from_the_boundary's_normal_deg": 90, "largest_strain_of_either_grain_in_the_plane_percent": 0.02, "r²SCAN_lattice_constants_A": [5.111, 3.345, 5.569]}, "doubts": ["Some of these results are doubtful; see the notes after them."], "guests_per_nm2": 0.79, "segregation_energy_eV": {"r²SCAN": 0.01, "PBEsol": -0.05, "RPBE": 0.04}, "resistance": {"r²SCAN": {"specific_resistance_fOhm_m2": 2.13, "conductance_per_fOhm_m2": 0.2634, "perfect_crystal's_ballistic_conductance_per_fOhm_m2": {"lower grain": 0.578, "upper grain": 0.624}, "percent_of_channels_reflected": {"lower grain": 54.4, "upper grain": 57.8}, "percent_that_must_reflect_for_want_of_a_channel_at_the_same_wavevector_of_this_cell": {"lower grain": 2.0, "upper grain": 9.0}, "change_in_the_resistance_on_every_other_k_point_percent": -2.6}, "PBEsol": {"specific_resistance_fOhm_m2": 2.03, "conductance_per_fOhm_m2": 0.2716, "perfect_crystal's_ballistic_conductance_per_fOhm_m2": {"lower grain": 0.584, "upper grain": 0.632}, "percent_of_channels_reflected": {"lower grain": 53.5, "upper grain": 57.0}, "percent_that_must_reflect_for_want_of_a_channel_at_the_same_wavevector_of_this_cell": {"lower grain": 2.0, "upper grain": 10.0}, "change_in_the_resistance_on_every_other_k_point_percent": -1.8}, "LAK": {"specific_resistance_fOhm_m2": 2.21, "conductance_per_fOhm_m2": 0.2573, "perfect_crystal's_ballistic_conductance_per_fOhm_m2": {"lower grain": 0.574, "upper grain": 0.617}, "percent_of_channels_reflected": {"lower grain": 55.2, "upper grain": 58.3}, "percent_that_must_reflect_for_want_of_a_channel_at_the_same_wavevector_of_this_cell": {"lower grain": 2.0, "upper grain": 9.0}, "change_in_the_resistance_on_every_other_k_point_percent": -2.4}}, "its_range_across_methods_as_percent_of_their_mean": 8.0, "resistivity_that_one_such_boundary_across_a_line_every_10_nm_would_add_uOhm_cm": {"r²SCAN": 21.3, "PBEsol": 20.3, "LAK": 22.1}, "the_clean_boundary": {"r²SCAN_energy_J_m2": 0.93, "specific_resistance_fOhm_m2": {"r²SCAN": 1.94, "PBEsol": 1.85, "LAK": 2.01}}, "added_resistance": {"fOhm_m2": {"r²SCAN": 0.19, "PBEsol": 0.19, "LAK": 0.2}, "as_percent_of_the_clean": {"r²SCAN": 9.9, "PBEsol": 10.0, "LAK": 9.8}, "agreement": "Every method has the resistance rise.", "fOhm_m2_on_every_other_k_point": {"r²SCAN": 0.17, "PBEsol": 0.16, "LAK": 0.17}}, "the_boundary": {"about": "In r²SCAN, against the perfect crystal with as many atoms. An atom is disturbed if its dozen or so nearest neighbours lie, as a root mean square, over 0.23 Å from their places on either side, where one of the wrong element counts as missing. Those counts, the distances and the holes are of the host's atoms alone. A guest's neighbours reach to 1.25 times its shortest bond to another element, allowing for the atoms' sizes.", "guests": [{"height_over_the_boundary's_plane_A": -0.9, "neighbours_A": [["Si", 1.89], ["Ni", 1.93], ["Ni", 1.94], ["Si", 1.95], ["Ni", 1.98], ["Si", 2.22]], "Voronoi_volume_A3": 8.6, "Bader_charge_e": -1.97}], "the_guest_in_the_bulk": {"sort": "an added atom", "neighbours_A": [["Si", 1.82], ["Si", 1.9], ["Ni", 1.9], ["Ni", 1.93], ["Ni", 2.0], ["Si", 2.22]], "Voronoi_volume_A3": 8.2, "Bader_charge_e": -2.14}, "farthest_that_a_host_atom_moved_A": 0.79, "with_the_guests": {"repeat's_area_A2": 126.4, "excess_volume_A3_per_A2": 0.25, "disturbed_atoms_per_nm2": 52.2, "thickness_of_their_layer_A": 7.5, "change_in_pairs_within_2.52_A_per_nm2": {"Si–Si": 1.6, "Si–Ni": -18.2, "Ni–Ni": 4.7}, "shortest_distances_A": {"Si–Si": {"here": 2.39, "in_the_bulk": 2.65}, "Si–Ni": {"here": 2.19, "in_the_bulk": 2.26}, "Ni–Ni": {"here": 2.3, "in_the_bulk": 2.64}}, "roomiest_hole's_distance_to_its_atoms_A": {"here": 2.17, "in_the_bulk": 1.93}}, "clean": {"repeat's_area_A2": 126.4, "excess_volume_A3_per_A2": 0.2, "disturbed_atoms_per_nm2": 48.3, "thickness_of_their_layer_A": 6.7, "change_in_pairs_within_2.52_A_per_nm2": {"Si–Si": 1.6, "Si–Ni": -14.2, "Ni–Ni": 7.9}, "shortest_distances_A": {"Si–Si": {"here": 2.36, "in_the_bulk": 2.65}, "Si–Ni": {"here": 2.2, "in_the_bulk": 2.26}, "Ni–Ni": {"here": 2.42, "in_the_bulk": 2.64}}, "roomiest_hole's_distance_to_its_atoms_A": {"here": 2.14, "in_the_bulk": 1.93}}}, "structure": {"repeat_in_the_plane_A": [[8.2657, 0.0, 0.0], [-1.4951, 15.2944, 0.0]], "lower_crystal": {"fills_the_heights_below_A": -0.118, "vectors_A": [[8.2657, 0.0, 0.0], [-1.4951, 15.2944, 0.0], [-1.8056, -5.7854, 0.753]], "atoms_A": [["Ni", 1.234, 1.689, 2.041], ["Ni", 3.964, 3.693, -0.242], ["Ni", 5.085, 5.758, 0.972], ["Ni", 2.355, 3.754, 3.254], ["Si", 4.046, 1.32, 0.018], ["Si", 1.943, 3.712, 0.986], ["Si", 2.272, 6.127, 2.994], ["Si", 4.376, 3.735, 2.026]]}, "atoms_between_A": [["Si", 3.994, 1.346, -0.04], ["Si", 2.777, 13.948, 0.04], ["Si", 3.81, 9.481, 0.292], ["Ni", 6.948, 11.542, 0.337], ["Ni", 2.871, 11.582, 0.384], ["Si", 1.226, -0.009, 0.493], ["Ni", 0.702, 13.195, 0.628], ["Ni", 4.886, 13.255, 0.653], ["Si", 0.895, 8.217, 0.808], ["Si", 1.877, 3.717, 0.854], ["Ni", 5.043, 5.779, 0.872], ["Ni", 0.941, 5.832, 0.913], ["Si", 0.817, 10.839, 0.915], ["Ni", 7.108, 7.43, 1.26], ["Ni", 3.017, 7.479, 1.276], ["Si", 7.326, 2.394, 1.371], ["Si", 6.211, 9.553, 1.377], ["Si", 7.148, 5.043, 1.409], ["Ni", 1.778, 15.256, 1.693], ["Ni", 7.466, 0.03, 1.752], ["Si", 6.944, 13.238, 1.841], ["Si", 4.3, 3.742, 1.883], ["Ni", 5.268, 1.639, 1.907], ["Ni", 1.188, 1.702, 1.931], ["Si", 3.899, 14.588, 2.337], ["Si", 4.086, 11.962, 2.4], ["Si", 5.097, 7.449, 2.453], ["Ni", 4.188, 9.574, 2.576], ["Ni", 0.003, 9.517, 2.601], ["Ni", 6.206, 11.23, 2.917], ["Si", 1.088, 13.266, 2.926], ["Si", 2.169, 6.158, 2.946], ["Ni", 2.055, 11.146, 2.981], ["Ni", 6.344, 3.704, 3.088], ["Si", 2.134, 8.795, 3.093], ["Ni", 2.275, 3.771, 3.11], ["Si", 3.203, 1.654, 3.11], ["Ni", 4.305, 5.436, 3.392], ["Ni", 0.122, 5.362, 3.426], ["Si", 7.517, 7.492, 3.567], ["Si", 0.216, 2.998, 3.648], ["Si", 0.486, 0.357, 3.712], ["Ni", 3.122, 13.284, 4.1], ["Ni", -0.976, 13.298, 4.107], ["Si", 5.66, 1.684, 4.158], ["Si", 0.004, 11.188, 4.161], ["Ni", 5.148, 14.89, 4.32], ["Ni", 1.038, 14.925, 4.516], ["Si", 6.327, 5.352, 4.617], ["Si", 5.485, 9.862, 4.622], ["Si", 5.223, 12.512, 4.69], ["Ni", 5.506, 7.511, 4.719], ["Ni", 1.322, 7.466, 4.745], ["Si", 3.498, 4.107, 5.094], ["Ni", 3.351, 9.165, 5.114], ["Si", 3.424, 6.769, 5.151], ["Ni", -0.687, 9.104, 5.211], ["Ni", 3.571, 1.797, 5.289], ["Ni", 7.727, 1.662, 5.316], ["Si", 2.47, 11.399, 5.393], ["Si", 3.182, 15.083, 5.609], ["Ni", 1.412, 3.349, 5.676], ["Ni", 5.59, 3.306, 5.709], ["Si", 0.386, 5.403, 5.73], ["Si", 1.561, 1.096, 6.128], ["Si", 0.127, 13.64, 6.187], ["Ni", 4.573, 11.019, 6.373], ["Ni", 0.364, 11.296, 6.417], ["Si", 1.419, 9.183, 6.452], ["Si", 5.696, 15.11, 6.582], ["Ni", 6.416, 12.818, 6.635], ["Ni", 2.238, 13.347, 6.69], ["Ni", 2.471, 5.382, 6.725], ["Ni", 6.634, 5.354, 6.855], ["Si", 6.755, 7.736, 6.891], ["Si", 7.62, 3.215, 6.916], ["Si", 6.648, 10.401, 7.005], ["Ni", 4.699, 6.835, 7.046], ["Ni", 0.683, 7.134, 7.165], ["Si", 4.562, 1.877, 7.3], ["Si", 4.511, 4.441, 7.427], ["Si", 3.998, 8.945, 7.464], ["C", 3.133, 11.819, 7.465], ["Ni", 3.743, 15.083, 7.866], ["Si", 4.595, 12.876, 8.037], ["Si", 1.847, 3.651, 8.127], ["Si", 1.267, 0.243, 8.342], ["Si", 2.945, 6.803, 8.378], ["Si", 1.608, 11.155, 8.473], ["Ni", 6.067, 14.416, 8.713], ["Ni", 6.065, 9.018, 8.731], ["Ni", -0.696, 11.657, 8.781], ["Ni", 2.051, 8.87, 8.792], ["Ni", 4.102, 10.804, 8.81], ["Si", 1.761, 14.313, 8.863], ["Si", 7.293, 4.815, 8.97], ["Ni", -0.113, 2.744, 9.054], ["Si", -0.147, 7.954, 9.067], ["Ni", 3.792, 2.945, 9.074], ["Si", 6.4, 1.345, 9.084], ["Ni", 1.094, 5.725, 9.161], ["Ni", 5.201, 5.607, 9.199], ["Ni", 4.51, 0.584, 10.243], ["Ni", 5.49, 12.565, 10.262], ["Ni", 1.346, 12.545, 10.299], ["Si", -0.662, 13.538, 10.309], ["Ni", 0.253, 9.805, 10.326], ["Ni", 0.28, 0.587, 10.383], ["Si", 2.431, 1.474, 10.424], ["Ni", 5.95, 3.484, 10.437], ["Si", 6.336, 10.493, 10.468], ["Ni", 1.762, 3.656, 10.506], ["Ni", 7.299, 6.486, 10.564], ["Ni", 4.298, 9.349, 10.576], ["Ni", 3.106, 6.715, 10.587], ["Si", 5.291, 7.403, 10.632], ["Si", 3.882, 4.535, 10.718], ["Si", 3.448, 11.647, 10.908], ["Si", 4.982, 14.81, 10.94], ["Si", 2.19, 8.795, 11.156], ["Si", 7.95, 2.659, 11.315], ["Si", 1.056, 5.723, 11.374], ["Si", 2.467, 14.059, 11.627], ["Si", 5.414, 1.856, 11.887], ["Si", -0.097, 8.061, 11.949], ["Si", 1.17, 11.051, 11.981], ["Si", 6.839, 4.858, 12.036], ["Si", 6.51, 12.248, 12.384], ["Si", 1.192, 0.047, 12.409], ["Ni", 4.444, 13.148, 12.558], ["Ni", 0.362, 13.184, 12.565], ["Si", 2.658, 3.115, 12.573], ["Ni", 3.32, 0.901, 12.579], ["Si", 5.283, 9.189, 12.586], ["Si", 4.028, 6.223, 12.68], ["Ni", -0.898, 10.122, 12.684], ["Ni", 7.389, 0.896, 12.711], ["Ni", 3.202, 10.15, 12.761], ["Ni", 4.763, 4.02, 12.794], ["Ni", 6.167, 7.074, 12.818], ["Ni", 1.943, 7.194, 12.847], ["Ni", 0.62, 4.048, 12.874], ["Ni", 2.481, 14.064, 13.988], ["Ni", 6.657, 14.002, 13.998], ["Ni", 1.287, 1.807, 14.045], ["Ni", 5.36, 10.997, 14.104], ["Ni", 5.365, 1.82, 14.128], ["Ni", 2.713, 4.963, 14.188], ["Si", 4.599, 14.917, 14.203], ["Ni", 1.189, 11.016, 14.211], ["Ni", 4.09, 8.003, 14.225], ["Si", 3.301, 11.928, 14.256], ["Ni", -0.098, 8.036, 14.256], ["Ni", 6.785, 4.942, 14.263], ["Si", 7.485, 2.731, 14.271], ["Si", 0.644, 5.871, 14.385], ["Si", 2.036, 8.899, 14.457], ["Si", 0.424, 13.153, 14.831], ["Si", 3.288, 0.899, 14.845], ["Si", -0.875, 10.141, 14.964], ["Si", 4.722, 4.015, 15.031], ["Si", 6.118, 7.107, 15.069]], "upper_crystal": {"fills_the_heights_above_A": 15.308, "vectors_A": [[-1.3541, -3.0589, 0.0], [6.9116, -3.0589, 0.0], [-3.16, 1.3985, 3.7652]], "atoms_A": [["Ni", -1.305, 17.63, 16.451], ["Ni", 1.425, 14.592, 16.509], ["Ni", 2.547, 14.096, 14.166], ["Ni", -0.183, 17.133, 14.108], ["Si", 1.508, 16.385, 18.087], ["Si", -0.595, 15.487, 15.668], ["Si", -0.266, 15.341, 12.53], ["Si", 1.837, 16.239, 14.949]]}}, "notes_on_the_results": {"doubts": ["Atoms in the middle between the two boundaries lie up to 0.2 Å from the crystal's sites, so the junction is strained where it meets the perfect crystals, and a longer cell may give other values.", "In r²SCAN, PBEsol and LAK: a crystal's potential in the slab strays from its bulk's by over 0.15 eV somewhere, so the slab may be too short."]}, "run_times": ["relaxations of the guest in the boundary's holes, on the learned potential PET-MAD (322 atoms): 1,772 s on 32 vCPUs (AMD EPYC).", "r²SCAN relaxation of the boundary with its guest, in our DFT code (322 atoms): 409 s on 16 vCPUs (Intel Xeon).", "r²SCAN single points of the grains' perfect crystals, in our DFT code (8 atoms): 9 s on one H200.", "r²SCAN relaxation of the clean boundary, in our DFT code (320 atoms): 12 s on one H200.", "relaxations of the guest in the perfect crystal's holes, on the learned potential PET-MAD (145 atoms): 252 s on 32 vCPUs (AMD EPYC).", "r²SCAN relaxation of the guest in the perfect crystal, in our DFT code, 3 runs (145 atoms): 12 to 14 s each on one H100.", "r²SCAN single point of the perfect supercell, in our DFT code, 2 runs (144 atoms): 12 to 39 s each on one H200.", "r²SCAN single point of the guest in the perfect crystal, in our DFT code (145 atoms): 65 s on one H100.", "PBEsol relaxation of the bulk, in our DFT code (8 atoms): 23 s on 16 vCPUs (AMD EPYC).", "PBEsol single point of the guest in the perfect crystal, in our DFT code (145 atoms): 40 s on one H100.", "PBEsol single point of the perfect supercell, in our DFT code (144 atoms): 33 s on one H200.", "RPBE relaxation of the bulk, in our DFT code (8 atoms): 23 s on 16 vCPUs (AMD EPYC).", "RPBE single point of the guest in the perfect crystal, in our DFT code (145 atoms): 43 s on one H100.", "RPBE single point of the perfect supercell, in our DFT code (144 atoms): 41 s on one H200.", "r²SCAN single point of the bicrystal with its guests, in our DFT code (322 atoms): 1,151 s on 32 vCPUs (AMD EPYC).", "r²SCAN single points of the grains' perfect crystals, in our DFT code (8 atoms): 22 s on one H100.", "PBEsol single point of the bicrystal with its guests, in our DFT code (322 atoms): 703 s on 32 vCPUs (Intel Xeon).", "PBEsol single points of the grains' perfect crystals, in our DFT code (8 atoms): 15 s on one H100.", "RPBE single point of the bicrystal with its guests, in our DFT code, in which at least one calculation stopped for want of memory: 1,011 s on 32 vCPUs (AMD EPYC 9755).", "RPBE single point of the bicrystal with its guests, in our DFT code (322 atoms): 42 s on one H100.", "RPBE single points of the grains' perfect crystals, in our DFT code (8 atoms): 19 s on one H100.", "r²SCAN single point of the bicrystal, in our DFT code (320 atoms): 73 s on one H100.", "PBEsol single point of the bicrystal, in our DFT code (320 atoms): 36 s on one H100.", "RPBE single point of the bicrystal, in our DFT code (320 atoms): 36 s on one H100.", "r²SCAN transmission in our DFT code, 2 runs (481 to 482 atoms): 273 to 275 s each on one H100.", "PBEsol transmission in our DFT code, 2 runs (481 to 482 atoms): 259 to 293 s each on one H100.", "LAK transmission in our DFT code, 2 runs (481 to 482 atoms): 511 to 529 s each on one H100.", "r²SCAN relaxation of the boundary with its guests taken out again, in our DFT code (320 atoms): 950 s on 16 vCPUs (AMD EPYC 9755)."]}